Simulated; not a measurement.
{"formula": "MgCd2PuO6", "space_group": "R3", "property": "relaxed structure and formation energy", "method": {"name": "r²SCAN+U (U = 1 eV on Pu)", "program": "dft", "known_error": "On 18 oxides and halides of Np and Pu in our tests, each left out of the fit of its elements' energies, it missed measured formation enthalpies by 0.04 eV per atom on average, but, partly against estimated enthalpies, it put some halides 0.05 to 0.27 too low."}, "notes": ["A learned potential took the relaxation's first steps, and DFT finished it. No distortion of lower symmetry was looked for, except any that an order of spins or orbitals brings, so the crystal may be unstable against one.", "The values with spin–orbit coupling rest on a further run, with no atom moved and the spins started along c. All the others leave it out.", "The hull is built from a list of measured and predicted phases of these elements, in the same method. Most of those were relaxed by a learned potential and then loosely by DFT, which in a few left the potential's cell as it was.", "The energies of the metals with a U, and of O₂, F₂ and Cl₂, each have a shift that is fitted to measured formation enthalpies.", "The density takes Pu's mass number as 244.", "A label such as Cd1 counts that element's sites, in the structure's order.", "The formation energy is relative to hcp Mg, hcp Cd, Pu's fitted energy and O₂'s fitted energy.", "Our list of phases has no other structure of this formula, so none was compared.", "The moments on plutonium are the spins alone, without the orbital moment, which opposes the spin and is usually as large or larger. The real moments on plutonium, and their order, may be quite different, or they may vanish.", "Plutonium has no stable isotope, so this crystal is radioactive.", "The formation energy isn't corrected for spin–orbit coupling.", "In our tests on NpO₂ and PuO₂, the gap in r²SCAN+U was 0.9 to 1.4 eV too narrow (against the measured gaps in McCleskey et al., J. Appl. Phys. 113, 013515, 2013).", "r²SCAN+U can choose the wrong magnetic order, or give one to a crystal that really has none."], "caution": "Some of these results are doubtful; see the notes after them.", "values": {"formation_energy_eV_per_atom": -2.158, "energy_above_hull_meV_per_atom": 67, "band_gap_eV": 1.39, "gap_is_direct": false, "least_direct_gap_eV": 1.42, "density_g_per_cm3": 7.72, "volume_Å3_per_atom": 12.67, "magnetic_order": "ferromagnetic", "kind_of_order_is_decided_in_this_method": false, "net_moment_μB_per_formula_unit": 2.0, "band_gap_with_spin_orbit_eV": 1.89, "dimensions_of_bonding": 3, "is_polar": true, "nearest_neighbours_Å": {"Pu–O": 2.07, "Mg–O": 2.08, "Cd–O": 2.21}, "neighbours": {"Mg": "6 O (3 at 2.08 and 3 at 2.13 Å) [MgO₆ octahedron, angles 86 to 96°]", "Cd1": "6 O (3 at 2.21 and 3 at 2.53 Å)", "Cd2": "6 O (3 at 2.21 and 3 at 2.53 Å)", "Pu": "6 O (3 at 2.07 and 3 at 2.08 Å) [PuO₆ octahedron, angles 86 to 93°]", "O1": "1 Pu at 2.07 Å, 1 Mg at 2.13 Å and 2 Cd at 2.21 and 2.53 Å", "O2": "1 Mg at 2.08 Å, 1 Pu at 2.08 Å and 2 Cd at 2.21 and 2.53 Å"}, "shortest_distances_of_other_pairs_Å": {"Cd–Pu": 3.2, "Mg–Cd": 3.21, "Mg–Pu": 3.96, "Cd–Cd": 3.97}, "lowest_mixture_of_other_formulas": [{"formula": "CdO", "space_group": "Fm-3m", "share_of_atoms": 0.4, "formation_energy_eV_per_atom": -1.331, "structure_is_from": "the Materials Project"}, {"formula": "PuO2", "space_group": "Fm-3m", "share_of_atoms": 0.3, "formation_energy_eV_per_atom": -3.613, "structure_is_from": "the Materials Project"}, {"formula": "MgO", "space_group": "Fm-3m", "share_of_atoms": 0.2, "formation_energy_eV_per_atom": -3.047, "structure_is_from": "the Materials Project"}, {"formula": "O2", "share_of_atoms": 0.1}], "energy_above_that_mixture_meV_per_atom": 67}, "structure": {"cell": {"a": 5.531, "c": 14.344}, "sites": [["Mg", "3a", 0, 0, 0], ["Cd", "3a", 0, 0, 0.2237], ["Cd", "3a", 0, 0, 0.7256], ["Pu", "3a", 0, 0, 0.5029], ["O", "9b", 0.0073, 0.6135, 0.7579], ["O", "9b", 0.0146, 0.3974, 0.2582]], "relaxed_in": "r²SCAN+U (U = 1 eV on Pu)", "before_relaxation": {"source": "a calculated one from the Alexandria database", "space_group": "R3", "cell": {"a": 5.589, "c": 14.54}, "sites": [["Mg", "3a", 0, 0, 0], ["Cd", "3a", 0, 0, 0.2232], ["Cd", "3a", 0, 0, 0.7243], ["Pu", "3a", 0, 0, 0.5031], ["O", "9b", 0.0056, 0.6117, 0.7584], ["O", "9b", 0.0143, 0.3987, 0.2576]]}}, "notes_on_the_results": {"notes": ["The lowest orders that were compared lie within 1 meV per magnetic atom of each other, so in this method the crystal would order only below about 10 K, if at all, unless other pairs of spins couple more strongly.", "Through its 6 O, Mg shares a face with 1 Cd, edges with 3 Cd, and corners with 3 Cd and 6 Pu. Through its 6 O, Cd1 shares a face with 1 Mg, edges with 3 Pu, and corners with 3 Mg and 6 Cd (Cd–O–Cd 114 to 115°). Through its 6 O, Cd2 shares a face with 1 Pu, edges with 3 Mg, and corners with 6 Cd (Cd–O–Cd 114 to 115°) and 3 Pu. Through its 6 O, Pu shares a face with 1 Cd, edges with 3 Cd, and corners with 6 Mg and 3 Cd.", "The magnetic order is undecided, since the lowest states are too close to rank with confidence.", "Occupations of the f shells' natural orbitals, out of 1 for each spin, with U = 1 eV on Pu: Pu, majority 0.99 × 2, 0.47 × 2, 0.33, 0.21 × 2 and minority 0.26, 0.25 × 2, 0.15 × 2, 0.08, 0.01. These 5f orbitals are found without spin–orbit coupling, which would mix them, so the real states are combinations of them.", "The electrons with a U may settle in several states, and this is the lowest that a search found in this cell.", "The band gap is indirect, from a point near k = (0.34, 0.31, 0.14) to a point near k = (0.19, 0.11, 1.33). Both edges of the gap belong to the majority spin. The least direct gap within one spin lies at a point near k = (0.62, −0.29, 0.73). Here k is in the reciprocal axes of the conventional cell.", "In a run with spin–orbit coupling, the spin density nearly cancels within each atom and over the cell, but it doesn't vanish. The magnetic orders were compared without the coupling, which can change which is lowest.", "A run with spin–orbit coupling can settle in several states, so it was started both afresh and from the saved density of a run without the coupling. A further start, from very small moments on Pu, ended 15 meV per Pu atom below the lower of those, which had a gap of 1.12 eV. So that further start gives the values with the coupling. In the state that is given, Pu's spin density nearly cancels within the atom, so its moment may exist only without the coupling. These starts can't rule out a still lower state. Each run that read the density was on the DFT code, and its time includes a repeat of the run that saved it."]}, "run_times": {"relaxation_and_ground_state": ["The learned potential PET-OMat, first guess at the structure, which DFT may not use (10 atoms): 10 s on 4 vCPUs (AMD EPYC).", "r²SCAN+U single point, 7 runs: from 11 s (10 atoms, 4×4×4 k-mesh, light settings) to 35 s (10 atoms, 4×4×4 k-mesh, spin-polarised) on 4 vCPUs (Intel Xeon), summing to 2.8 min.", "r²SCAN+U single point, 6 runs (spin-polarised): from 8 s (20 atoms, 32 k-points, light settings) to 78 s (20 atoms, 196 k-points) on 16 vCPUs, summing to 3.1 min.", "r²SCAN+U search for the lowest filling of the orbitals, 2 runs (10 atoms, 25 k-points, spin-polarised, light settings): 13 to 87 s each on 4 vCPUs (Intel Xeon).", "r²SCAN+U relaxation (10 atoms, 4×4×4 k-mesh, spin-polarised, 7 steps): 2.7 min on 4 vCPUs (Intel Xeon).", "r²SCAN+U single point with band energies, 3 runs (10 atoms, 392 k-points, spin-polarised): from 30 s (bands at 19 k-points) to 54 s (bands at 91 k-points) on 16 vCPUs (Intel Xeon), summing to 2.1 min.", "r²SCAN+U single point with band energies (10 atoms, 4×4×4 k-mesh, bands at 18 k-points, spin-polarised): 49 s on 4 vCPUs (Intel Xeon).", "r²SCAN+U+SOC single point with band energies, 2 runs (10 atoms, 4×4×4 k-mesh): 67 s (bands at 18 k-points) and 4.6 min (with a search for the band edges over many further k-points) on 16 vCPUs (Intel Xeon).", "r²SCAN+U+SOC single point with band energies, 3 runs (10 atoms, 4×4×4 k-mesh): from 95 s to 11 min (both of those: bands at 18 k-points) on 4 vCPUs (Intel Xeon), summing to 22 min.", "Together these used 4.9 vCPU-hours."]}}